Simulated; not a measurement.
{"formula": "CeNiSn", "space_group": "Pnma", "property": "altermagnetism and spin splitting", "method": {"name": "r²SCAN", "program": "dft", "known_error": "Its classing of a given order agreed with a second analysis for all 137 antiferromagnets in our tests, so it is as sure as the calculated order and structure."}, "notes": ["The values leave out spin–orbit coupling.", "The remaining notes are on the crystal's structure and ground state.", "A real form can lie above another if it is made at high pressure or temperature. DFT can also misrank two forms, as r²SCAN puts rutile above anatase, and hcp Co above bcc.", "r²SCAN leaves the 4f electron of trivalent Ce at the Fermi level, which can make an insulator a metal. A partly filled 4f shell has several states in r²SCAN, and a calculation can end in one that is up to 0.1 eV per atom above the lowest.", "r²SCAN can give a metal moments that are too large, or that the real one lacks, and can choose the wrong order."], "caution": "Some of these results are doubtful; see the notes after them.", "values": {"is_altermagnet": false, "largest_spin_moment_within_a_sphere_μB": 0.87, "best_other_order_less_best_altermagnet_meV_per_magnetic_atom": -3.9}, "structure": {"cell": {"a": 7.575, "b": 4.642, "c": 7.377}, "sites": [["Ce", "4c", 0.0264, 0.25, 0.1935], ["Ni", "4c", 0.312, 0.25, 0.9258], ["Sn", "4c", 0.1809, 0.25, 0.5973]], "relaxed_in": "r²SCAN", "starting_structure": "a measured one from the Crystallography Open Database"}, "ground_state": {"method": "r²SCAN", "program": "dft", "energy_above_hull_meV_per_atom": 27, "magnetic_order": "antiferromagnetic", "kind_of_order_is_decided_in_this_method": false}, "notes_on_the_results": {"notes": ["In the calculated order, spins are parallel out to 3.70 Å, and opposed in half of the Ce–Ce pairs at 3.88 Å and in none at 4.64 Å. The real crystal's pattern can be another.", "It isn't an altermagnet, since a translation takes one spin's atoms to the other's, which makes the two spins' bands the same at every k-point. Of the orders that were searched, the best altermagnet lies within 4 meV per Ce of it, which is too close to rank. That compares the best order of each sort on the structure and k-points of the search's rougher runs, and so leaves out what each gains by relaxing.", "The remaining notes are on the crystal's structure and ground state.", "The crystal lies 27 meV per atom above another structure of this formula, one built by analogy with a form of ThNiSn, in space group F-43m.", "The magnetic order is undecided, since the lowest states are too close to rank with confidence."]}}